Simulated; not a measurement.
{"formula": "K4Nb2Si8O23", "space_group": "P-1", "property": "elastic stiffness", "method": {"name": "r²SCAN, from the stresses under strains of about 1% with the atoms relaxed, at 0 K", "program": "dft", "known_error": "In our tests of r²SCAN on semiconductors and insulators without moments, the bulk modulus was typically 6% from the measured one (167 crystals), and the shear modulus 4%, mostly too high (57)."}, "notes": ["The constants are the independent ones, in Voigt's notation, with x along a and y in the plane of a and b.", "The first three moduli are a polycrystal's, as Hill's means of Reuss's and Voigt's bounds, and they give the sound speeds and the Debye temperature. The hydrostatic bulk modulus is a single crystal's, in the limit of zero pressure. The minimum conductivity is Cahill's estimate of what vibrations alone would carry in the same solid fully disordered, at high temperature, and isn't the crystal's.", "An elastically stable crystal can still have unstable vibrations.", "The remaining notes are on the crystal's structure and ground state.", "In a wide-gap oxide of Ti, V, Nb, Ta, Mo or W, the gap in r²SCAN is typically 0 to 15% below the measured edge of absorption, by our tests."], "structure": {"cell": {"a": 6.751, "b": 7.84, "c": 10.969, "alpha": 76.22, "beta": 89.83, "gamma": 72.34}, "sites": [["K", "2i", 0.2768, 0.2503, 0.4737], ["K", "2i", 0.3285, 0.1802, 0.1433], ["Nb", "2i", 0.2145, 0.7838, 0.6989], ["Si", "2i", 0.0188, 0.4077, 0.7822], ["Si", "2i", 0.1782, 0.8045, 0.0134], ["Si", "2i", 0.1746, 0.7968, 0.3801], ["Si", "2i", 0.4773, 0.3234, 0.7705], ["O", "1a", 0, 0, 0], ["O", "2i", 0.0042, 0.3792, 0.2521], ["O", "2i", 0.0497, 0.0079, 0.3114], ["O", "2i", 0.0964, 0.648, 0.3263], ["O", "2i", 0.0808, 0.6442, 0.0831], ["O", "2i", 0.1515, 0.7511, 0.5284], ["O", "2i", 0.2588, 0.7777, 0.8813], ["O", "2i", 0.2611, 0.2752, 0.795], ["O", "2i", 0.372, 0.8019, 0.1032], ["O", "2i", 0.3861, 0.9114, 0.643], ["O", "2i", 0.4205, 0.7583, 0.3475], ["O", "2i", 0.4451, 0.5392, 0.7419]], "relaxed_in": "r²SCAN", "starting_structure": "a calculated one from the Materials Project"}, "values": {"bulk_modulus_GPa": 52.0, "shear_modulus_GPa": 37.9, "young_modulus_GPa": 91.5, "poisson_ratio": 0.21, "elastically_stable": true, "elastic_constants_GPa": {"C11": 118, "C12": 8.4, "C13": 30.1, "C22": 104, "C23": 29.6, "C33": 125, "C44": 34.0, "C55": 31.7, "C66": 38.8, "C14": 3.0, "C15": 0.0, "C16": -8.6, "C24": -0.6, "C25": 0.7, "C26": -14.1, "C34": 1.3, "C35": -4.5, "C36": -2.0, "C45": -7.7, "C46": -2.0, "C56": 1.0}, "density_g_per_cm3": 2.9, "hydrostatic_bulk_modulus_GPa": 50.2, "bulk_modulus_bounds_GPa": [50.2, 53.7], "shear_modulus_bounds_GPa": [36.3, 39.5], "universal_anisotropy_index": 0.51, "bulk_over_shear_modulus": 1.37, "young_moduli_along_x_y_z_GPa": [109, 92.4, 109], "linear_compressibilities_along_x_y_z_per_TPa": [7.12, 8.41, 4.38], "longitudinal_sound_speed_km_per_s": 5.95, "transverse_sound_speed_km_per_s": 3.62, "mean_sound_speed_km_per_s": 4.0, "debye_temperature_K": 488, "minimum_lattice_thermal_conductivity_W_per_m_K": 1.2}, "ground_state": {"method": "r²SCAN", "program": "dft", "energy_above_hull_meV_per_atom": 0, "magnetic_order": "none"}, "run_times": {"this_property": ["r²SCAN relaxation in a fixed cell for the elastic constants, 13 runs (37 atoms, 48 k-points): from 28 s (3 steps) to 56 s (7 steps) on 16 vCPUs (AMD EPYC), summing to 10 min."]}}